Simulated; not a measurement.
{"formula": "CuMg2InS4", "space_group": "I-42m", "property": "spin–orbit splittings at the band edges", "method": {"name": "r²SCAN with spin–orbit coupling", "program": "dft", "known_error": "In our tests on 11 semiconductors with no atom heavier than tellurium, r²SCAN's split-off energies were typically 5% under the measured ones (in Carrier and Wei, arXiv:cond-mat/0403409), while its gaps are usually too narrow, and its spin splittings have had only one test against measurement (Sakano et al., arXiv:1205.3005)."}, "notes": ["The bands, and so the gap, were made self-consistent with spin–orbit coupling, with no atom moved.", "The remaining notes are on the crystal's structure and ground state.", "r²SCAN puts Cu's and Ag's filled d levels too high, so such a compound's gap is typically 0.6 to 1.1 eV too narrow, and can close."], "structure": {"cell": {"a": 5.609, "c": 11.158}, "sites": [["Cu", "2a", 0, 0, 0], ["Mg", "4d", 0, 0.5, 0.25], ["In", "2b", 0, 0, 0.5], ["S", "8i", 0.2385, 0.2385, 0.1223]], "relaxed_in": "r²SCAN", "starting_structure": "a calculated one, made by putting other elements into a structure from the Materials Project or the Crystallography Open Database and relaxing it with the learned potential PET-OMat"}, "values": {"r²SCAN_gap_without_the_coupling_eV": 1.53, "r²SCAN_gap_with_the_coupling_eV": 1.5, "valence_top_at": "Γ", "conduction_bottom_at": "Γ", "valence_spin_splitting_meV": 3, "valence_spin_splitting_coefficient_α_eV_Å": 0.11, "conduction_spin_splitting_meV": 0, "conduction_spin_splitting_coefficient_α_eV_Å": "under 0.05"}, "ground_state": {"method": "r²SCAN", "program": "dft", "energy_above_hull_meV_per_atom": 28, "magnetic_order": "none"}, "notes_on_the_results": {"notes": ["Without the coupling, the valence edge at Γ has three levels within 74 meV. With it, the second pair of levels there lies 49 meV lower than the first, and the third 104 meV lower. The closest fit to one threefold level has a split-off energy of 58 meV, with the reverse of the coupling's sign in p orbitals. That doesn't count as a value, since unrelated levels can fit an energy so far under their spread by chance.", "Without the coupling, the conduction edge isn't a threefold level that lies clear of the other bands, so it gets no split-off energy.", "Spins at the valence edge: the band's two branches lie 2.5 meV apart. The edge lies 0.012 Å⁻¹ from Γ, where time reversal makes them meet, and under 1 meV higher than the band there. Near Γ they part by 2αk, with a linear coefficient α of 0.11 eV Å across [0 0 1] and next to nothing along it. The two branches carry next to no spin. What they have is about 5% of a full spin, and its share on one axis, 50%, doesn't count.", "Spins at the conduction edge: the band's two branches lie within 1 meV of each other. Near Γ they have no splitting that is linear in k, or one with a coefficient under 0.05 eV Å."]}, "run_times": {"this_property": ["r²SCAN+SOC single point with band energies (8 atoms, 75 k-points, with a search for the band edges): 51 s on 16 vCPUs (Intel Xeon)."]}}